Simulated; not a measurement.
{"formula": "C8H6Br2Cu2N4", "space_group": "P2_1/c", "property": "electric field gradients and quadrupole couplings", "method": {"name": "r²SCAN+rVV10", "program": "dft", "known_error": "In our tests on 74 crystals, 83 quadrupole couplings of various elements lay typically 10% from the measured ones, and within 25% four times in five, though small ones can be far off."}, "notes": ["The gradients are for atoms at rest. Vzz is the tensor's principal value of largest size. A coupling is the size of eQVzz/h, for the isotope's tabulated quadrupole moment Q (Stone, IAEA, INDC(NDS)-0833, 2021). A site's number counts its element's sites in the structure's order.", "Our tests had no ²H, and no ¹⁴N in a molecule. Where water or a CH₃, NH₃ or NH₄ group turns, a measured coupling is an average, and can be far smaller.", "The remaining notes are on the crystal's structure and ground state.", "r²SCAN binds monovalent Cu in halides too weakly against divalent Cu and the metal, by 0.3 to 0.5 eV for each Cu atom in our tests against measurement. So it makes the real CuCl, CuBr and CuI unstable, and halides with less Cu too stable.", "r²SCAN+rVV10 puts Cu's and Ag's filled d levels too high, so such a compound's gap is typically 0.6 to 1.1 eV too narrow, and can close."], "caution": "Some of these results are doubtful; see the notes after them.", "values": {"sites": {"Cu": {"Vzz_1e21_V_per_m2": 3.93, "asymmetry": 0.82, "Vzz_axis": "at 70° to its shortest bond (to N)", "isotope": "63Cu", "quadrupole_coupling_size_MHz": 20.9, "highest_NQR_line_MHz": 11.5}, "C1": {"Vzz_1e21_V_per_m2": 2.89, "asymmetry": 0.89}, "C2": {"Vzz_1e21_V_per_m2": 2.84, "asymmetry": 0.77}, "C3": {"Vzz_1e21_V_per_m2": 3.42, "asymmetry": 0.09}, "C4": {"Vzz_1e21_V_per_m2": 2.83, "asymmetry": 0.37}, "N1": {"Vzz_1e21_V_per_m2": -7.91, "asymmetry": 0.44, "isotope": "14N", "quadrupole_coupling_size_MHz": 3.91, "highest_NQR_line_MHz": 3.36}, "N2": {"Vzz_1e21_V_per_m2": -7.86, "asymmetry": 0.39, "isotope": "14N", "quadrupole_coupling_size_MHz": 3.88, "highest_NQR_line_MHz": 3.29}, "H1": {"Vzz_1e21_V_per_m2": 2.76, "asymmetry": 0.06, "isotope": "2H", "quadrupole_coupling_size_MHz": 0.191, "highest_NQR_line_MHz": 0.146}, "H2": {"Vzz_1e21_V_per_m2": 2.79, "asymmetry": 0.1, "isotope": "2H", "quadrupole_coupling_size_MHz": 0.193, "highest_NQR_line_MHz": 0.15}, "H3": {"Vzz_1e21_V_per_m2": 2.8, "asymmetry": 0.06, "isotope": "2H", "quadrupole_coupling_size_MHz": 0.193, "highest_NQR_line_MHz": 0.148}, "Br": {"Vzz_1e21_V_per_m2": -12.0, "asymmetry": 0.3, "isotope": "79Br", "quadrupole_coupling_size_MHz": 89.2, "highest_NQR_line_MHz": 45.3}}}, "structure": {"cell": {"a": 6.369, "b": 13.754, "c": 6.691, "beta": 113.04}, "sites": [["Cu", "4e", 0.0106, 0.2357, 0.2295], ["C", "4e", 0.1948, 0.5526, 0.2394], ["C", "4e", 0.3154, 0.6118, 0.922], ["C", "4e", 0.3384, 0.0069, 0.6847], ["C", "4e", 0.4145, 0.5255, 0.0272], ["N", "4e", 0.1183, 0.6383, 0.1438], ["N", "4e", 0.1693, 0.6647, 0.9741], ["H", "4e", 0.1377, 0.5327, 0.3668], ["H", "4e", 0.3523, 0.6419, 0.7896], ["H", "4e", 0.3893, 0.0754, 0.7696], ["Br", "4e", 0.2561, 0.172, 0.0566]], "relaxed_in": "r²SCAN+rVV10", "starting_structure": "a measured one from the Crystallography Open Database"}, "ground_state": {"method": "r²SCAN+rVV10", "program": "dft", "energy_above_hull_meV_per_atom": 294, "magnetic_order": "none"}, "notes_on_the_results": {"notes": ["By Löwdin's projections, Cu's d orbitals hold 9.69 electrons, and dxy + dx²−y² − (dxz + dyz)/2 − dz² is +0.01, with z along the axis of Vzz. These counts move charge from anions to cations, so they compare only between sites with like neighbours, and to about 0.03 electron. A positive imbalance makes Vzz more positive, but uneven p orbitals, which aren't counted, often outweigh it.", "Where the asymmetry is near 1, Vzz's sign and axis say little."]}, "run_times": {"this_property": ["r²SCAN+rVV10 single point with electric field gradients (44 atoms, 90 k-points): 28 s on 16 vCPUs (AMD EPYC).", "r²SCAN+rVV10 single point (44 atoms, 90 k-points): 32 s on 16 vCPUs (AMD EPYC).", "Together these used 16 vCPU-minutes."]}}